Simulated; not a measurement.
{"formula": "Ba7Cu3H17", "space_group": "P31c", "property": "refractive index and optical absorption", "method": {"name": "r²SCAN by independent particles, moved to HSE06's gap, without excitons, local fields, phonons or spin–orbit coupling", "program": "dft", "known_error": "In our tests on 54 crystals with direct gaps over 1.2 eV, it missed the refractive index measured below the gap by 3% on average, while Abbe numbers were about a quarter too high, and absorption near the edge was often only half the measured."}, "notes": ["The onsets share the error of HSE06's gap. In our tests on 80 compounds of Cu or Ag, HSE06 missed the measured gap by 0.35 eV on average, and was usually too narrow.", "Coordinates of k are in the reciprocal axes of the conventional cell.", "The remaining notes are on the crystal's structure and ground state.", "The gap in r²SCAN is typically 20 to 30% too narrow, by our tests."], "values": {"refractive_index_at_long_wavelengths": 2.09, "electronic_permittivity": 4.36, "refractive_index_at_589_nm": 2.22, "refractive_index_at_589_nm_by_polarisation": {"across c": 2.22, "along c": 2.21}, "birefringence_at_long_wavelengths": 0.002, "birefringence_at_589_nm": 0.009, "abbe_number": null, "onset_of_direct_absorption_at_1_per_μm_eV": 2.91, "onset_above_band_gap_eV": 0.48, "onset_of_direct_absorption_at_10_per_μm_eV": 3.44, "direct_absorption_at_589_nm_per_μm": 0, "efficiency_of_an_ideal_solar_cell_0.5_μm_thick_by_direct_absorption_percent": 5.3}, "structure": {"cell": {"a": 11.74, "c": 7.491}, "sites": [["Ba", "2b", "1/3", "2/3", 0], ["Ba", "6c", 0.104, 0.5445, 0.4803], ["Ba", "6c", 0.1235, 0.2714, 0.8362], ["Cu", "6c", 0.1595, 0.8185, 0.2482], ["H", "2b", "1/3", "2/3", 0.3329], ["H", "2b", "1/3", "2/3", 0.6437], ["H", "6c", 0.074, 0.6712, 0.1666], ["H", "6c", 0.0865, 0.9006, 0.1835], ["H", "6c", 0.0991, 0.404, 0.1593], ["H", "6c", 0.1236, 0.4975, 0.822], ["H", "6c", 0.1705, 0.823, 0.4654]], "relaxed_in": "r²SCAN", "starting_structure": "a calculated one from the Materials Project"}, "ground_state": {"method": "r²SCAN", "program": "dft", "energy_above_hull_meV_per_atom": 1, "magnetic_order": "none"}, "notes_on_the_results": {"notes": ["Every transition is moved up by 0.63 eV, which makes the least direct gap 2.54 eV, as in HSE06. The band gap in HSE06 is 2.43 eV, and without phonons nothing is absorbed between the two.", "The transition across r²SCAN's least direct gap, at a point near k = (0.51, −0.23, 0.02), is forbidden or nearly so: its Kane energy 2|p|²/m is under 0.01 eV. The first transition at that point whose mean Kane energy is 1 eV or more lies 1.52 eV higher.", "Direct absorption that is under 1 per μm, but can still matter in a thick piece, begins at the least direct gap of 2.54 eV.", "Some polarisation reaches 1 per μm at 2.90 eV, and at 3.03 eV all of them do, a spread of 0.13 eV. By axis, it is first reached at 2.90 eV across c and 3.03 eV along c.", "Up to 10 eV, the mean ε₂, smoothed by 0.1 eV, has peaks of 5.6 at 4.5 eV and 4.4 at 7.5 eV.", "The mean index rises by 0.1285 from 656 to 486 nm, for an Abbe number of 9.5, which doesn't count, since the crystal absorbs at or near those wavelengths.", "Sunlight (AM1.5G) offers 7.1 mA/cm² above the band gap of 2.43 eV, of which a film 500 nm thick on a mirror, with no reflection at its front, absorbs 2.7 by direct transitions. With only the radiative loss of a perfect absorber with that gap, a film's efficiency would be 5.3%."]}, "run_times": {"this_property": ["HSE06 single point with band energies (54 atoms, 12 k-points, bands at 5 k-points): 72 s on 32 vCPUs (AMD EPYC).", "r²SCAN single point with independent-particle optics (54 atoms, 24 k-points, 394 bands, k·p interpolation between the k-points): 74 s on 16 vCPUs (AMD EPYC).", "r²SCAN single point with independent-particle optics (54 atoms, 24 k-points, 1 k-point for the optics, 150 empty bands): 51 s on 16 vCPUs (AMD EPYC).", "Together these used 72 vCPU-minutes."]}}